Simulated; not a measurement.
{"material": "Cd(0001) on Mg-ended KMgF₃(001) (cubic perovskite structure)", "family": "metal films on oxides and halides", "design": {"metal": "Cd(0001)", "substrate": "KMgF3(001):Mg"}, "interface": "Cd(0001) on Mg-ended KMgF₃(001) (cubic perovskite structure)", "metal_structure": "hcp", "model": "A clean film on a clean face, at 0 K. It is strained to a common cell with at least six of its atoms to a layer, and never to a smaller one or a multiple of that, even where the two lattices match, so it usually meets the face at many different sites. The work of adhesion is the work to part them, or twice the metal's surface energy if that is less. The contact angle follows from it by the Young–Dupré equation.", "method": "r²SCAN+rVV10 with PAW, in the DFT code. The learned potential PET-MAD searched for the face's reconstruction and the film's placing, and DFT relaxed the lowest that it found, with the ceramic's lower half held and the film's outer layers rigid. There is no dipole correction. Each material's crystal, the ceramic's surface energy and the metal's were calculated once beforehand, and aren't among this design's timed runs. The crystals are from the DFT code, and a surface energy whose method isn't given above is from the DFT code.", "check_against_measurements": {"summary": "The work of adhesion was compared with published wetting, mostly read at second hand (Harding 1970, Ogino 1973, Li 1992, Gladkikh 2015, and others). Nearly all is of liquid drops, whose works were divided by 0.78, the median ratio of the liquids' measured tensions to the calculated surface energies. On 46 pairs, changes were 0.73 J/m² off, against 0.84 for predicting none, but changes of substrate alone were no better than predicting none, and Fe, Co and Ni on silica came out about 1 J/m² too low. So the least change is supported only for a change of metal. A single contact angle, fitted to all pairs, does better, at 0.60. Pairs that reacted in the laboratory were left out, though some are allowed here, such as Ti on MgO. The angle was not scored, and the height and the barrier are unchecked. Three pairs that were found later, on Y₂O₃ and BaTiO₃, were missed by 0.4 to 0.6 J/m², and leave those figures nearly as they are. Only 16 of the listed crystals were compared, so the rest are unchecked, as are films of Sb, Bi and compounds.", "properties": {"work of adhesion": {"bar": "missed, with an error in a change of 0.73 J/m² where at most 0.45 was allowed, and 73% of signs right where 80% were needed", "least_change_taken_as_resolved": "0.8 J/m²"}}, "failed": {"a work of adhesion's change between two substrates": "an error in a change of 0.68 J/m², against a bar of 0.45 and 0.60 for predicting no change"}}, "warnings": ["This face's ending names its highest atoms, or an ionic crystal's highest cation, which needn't make up its whole outer plane."], "work_of_adhesion_J_per_m2": 0.37, "work_to_part_J_per_m2": 0.37, "work_to_part_before_sides_relax_J_per_m2": 0.39, "work_to_part_by_PET_MAD_J_per_m2": 0.1, "given_back_as_sides_relax_J_per_m2": {"film": 0.01, "ceramic": 0.0}, "contact_angle_degrees": 101, "metal_surface_energy_J_per_m2": 0.46, "ceramic_surface_energy_mean_of_both_faces_J_per_m2": 0.71, "first_layer_above_highest_ceramic_atom_angstrom": 2.95, "first_layer_to_nearest_ceramic_atom": {"Cd–K": {"least_angstrom": 4.91, "mean_angstrom": 5.27, "film_atoms": 12, "film_atoms_near_the_least": 6, "near_means_within_angstrom": 0.35}, "Cd–F": {"least_angstrom": 2.82, "mean_angstrom": 3.22, "film_atoms": 12, "film_atoms_near_the_least": 4, "near_means_within_angstrom": 0.35}, "Cd–Mg": {"least_angstrom": 3.36, "mean_angstrom": 3.49, "film_atoms": 12, "film_atoms_near_the_least": 12, "near_means_within_angstrom": 0.35}}, "in_the_top_angstrom_of_a_cell_of_the_bare_face": "2 F and 1 Mg", "area_angstrom2": 94.2, "film_principal_strains": [0.0494, -0.0201], "angle_as_laid_between_film_shortest_in_plane_bond_and_face_shortest_repeat_degrees": 0.0, "k_mesh": [3, 3, 1], "electron_barrier_with_HSE06_edges_eV": 4.23, "ceramic_HSE06_gap_on_its_mesh_eV": 9.71, "barrier_range_over_the_middle_atoms_eV": 0.08, "barrier_definition": "The bulk's HSE06 conduction edge, lined up on the electrostatic potential at the slab's middle atoms, less the slab's r²SCAN+rVV10 Fermi level. The range is the span of those atoms' line-ups. That span is between single sites of a thin, relaxed slab, and isn't the mean's error. In 173 test designs the innermost atoms alone moved the mean by at most about 0.25 eV.", "crystals": ["KMgF₃ is indexed in Pm-3m, with a = 3.962 Å, as DFT relaxed it. It started from the Crystallography Open Database's entry 9006966, which PET-MAD relaxed first."], "structure_relaxed_by_PET_MAD": {"cell_angstrom": [[3.962, 7.924, 0.0], [-7.924, 7.924, 0.0], [0.0, 0.0, 32.505]], "elements": ["K", "K", "K", "K", "K", "K", "F", "F", "F", "F", "F", "F", "Mg", "Mg", "Mg", "Mg", "Mg", "Mg", "F", "F", "F", "F", "F", "F", "F", "F", "F", "F", "F", "F", "K", "K", "K", "K", "K", "K", "F", "F", "F", "F", "F", "F", "Mg", "Mg", "Mg", "Mg", "Mg", "Mg", "F", "F", "F", "F", "F", "F", "F", "F", "F", "F", "F", "F", "K", "K", "K", "K", "K", "K", "F", "F", "F", "F", "F", "F", "Mg", "Mg", "Mg", "Mg", "Mg", "Mg", "F", "F", "F", "F", "F", "F", "F", "F", "F", "F", "F", "F", "Cd", "Cd", "Cd", "Cd", "Cd", "Cd", "Cd", "Cd", "Cd", "Cd", "Cd", "Cd", "Cd", "Cd", "Cd", "Cd", "Cd", "Cd", "Cd", "Cd", "Cd", "Cd", "Cd", "Cd", "Cd", "Cd", "Cd", "Cd", "Cd", "Cd", "Cd", "Cd", "Cd", "Cd", "Cd", "Cd", "Cd", "Cd", "Cd", "Cd", "Cd", "Cd", "Cd", "Cd", "Cd", "Cd", "Cd", "Cd"], "positions_angstrom": [[-3.962, 3.962, 5.567], [-3.962, 7.924, 5.567], [-3.962, 11.886, 5.567], [-7.924, 7.924, 5.567], [0.0, 3.962, 5.567], [0.0, 7.924, 5.567], [-1.981, 5.943, 5.5], [-1.981, 9.905, 5.5], [-1.981, 13.868, 5.5], [-5.943, 9.905, 5.5], [1.981, 5.943, 5.5], [1.981, 9.905, 5.5], [-1.981, 5.943, 7.466], [-1.981, 9.906, 7.466], [-5.943, 5.943, 7.466], [-5.943, 9.906, 7.466], [1.981, 5.943, 7.466], [-1.981, 1.981, 7.466], [-3.962, 5.943, 7.494], [-3.962, 9.905, 7.494], [-3.962, 13.867, 7.494], [0.0, 1.981, 7.494], [0.0, 5.943, 7.494], [0.0, 9.905, 7.494], [-1.981, 3.962, 7.494], [-1.981, 7.924, 7.494], [-1.981, 11.886, 7.494], [-5.943, 7.924, 7.494], [1.981, 3.962, 7.494], [1.981, 7.924, 7.494], [-3.962, 3.962, 9.465], [-3.962, 7.924, 9.465], [-3.962, 11.886, 9.465], [0.0, 0.0, 9.465], [0.0, 3.962, 9.465], [0.0, 7.924, 9.465], [-1.981, 5.943, 9.465], [-1.981, 9.905, 9.465], [-5.943, 5.943, 9.465], [-5.943, 9.905, 9.465], [1.981, 5.943, 9.465], [-1.981, 1.981, 9.465], [-1.98, 5.944, 11.44], [-1.977, 9.906, 11.445], [-5.942, 5.944, 11.44], [-5.942, 9.906, 11.445], [1.982, 5.944, 11.441], [-1.983, 1.981, 11.445], [-3.961, 5.943, 11.476], [-3.958, 9.906, 11.488], [-3.962, 13.867, 11.477], [-0.003, 1.981, 11.487], [0.001, 5.943, 11.476], [0.001, 9.906, 11.474], [-1.982, 3.96, 11.486], [-1.981, 7.926, 11.48], [-1.981, 11.885, 11.483], [-5.944, 7.926, 11.477], [1.981, 3.961, 11.481], [1.98, 7.925, 11.479], [-3.96, 3.968, 13.468], [-3.959, 7.929, 13.466], [-3.958, 11.883, 13.468], [0.002, 0.001, 13.468], [0.001, 3.957, 13.467], [0.002, 7.92, 13.468], [-1.978, 5.95, 13.445], [-1.95, 9.901, 13.469], [-5.942, 5.944, 13.444], [-5.945, 9.902, 13.456], [1.98, 5.951, 13.449], [-2.007, 1.968, 13.469], [-1.98, 5.944, 15.375], [-1.986, 9.908, 15.406], [-5.941, 5.945, 15.373], [-5.941, 9.905, 15.394], [1.984, 5.939, 15.379], [-1.972, 1.985, 15.405], [-3.962, 5.96, 15.498], [-3.96, 9.899, 15.512], [-3.962, 13.862, 15.504], [-0.001, 1.979, 15.521], [0.002, 5.923, 15.509], [0.002, 9.914, 15.647], [-1.99, 3.969, 15.504], [-1.96, 7.919, 15.534], [-1.976, 11.893, 15.519], [-5.95, 7.921, 15.524], [1.985, 3.962, 15.518], [1.968, 7.916, 15.558], [1.008, 17.934, 18.764], [2.65, 15.302, 18.581], [4.333, 12.662, 18.516], [-1.94, 17.95, 18.935], [-0.31, 15.295, 18.526], [1.362, 12.632, 18.662], [3.025, 10.021, 18.727], [-3.266, 15.308, 18.589], [-1.608, 12.627, 18.675], [0.027, 10.01, 18.4], [5.638, 15.331, 18.546], [-0.617, 20.578, 18.552], [-0.574, 18.808, 21.527], [1.085, 16.132, 21.443], [2.729, 13.522, 21.438], [4.356, 10.9, 21.491], [-1.886, 16.123, 21.498], [-0.248, 13.507, 21.435], [1.389, 10.875, 21.435], [3.056, 8.23, 21.437], [-3.231, 13.512, 21.429], [2.401, 18.786, 21.462], [4.051, 16.163, 21.383], [5.691, 13.532, 21.422], [1.018, 17.925, 24.22], [2.669, 15.283, 24.22], [4.32, 12.642, 24.22], [-1.954, 17.925, 24.22], [-0.303, 15.283, 24.22], [1.348, 12.642, 24.22], [2.999, 10.001, 24.22], [-3.274, 15.283, 24.22], [-1.624, 12.642, 24.22], [0.027, 10.001, 24.22], [5.64, 15.283, 24.22], [-0.633, 20.566, 24.22], [-0.523, 18.805, 27.006], [1.128, 16.164, 27.006], [2.779, 13.522, 27.006], [4.43, 10.881, 27.006], [-1.844, 16.164, 27.006], [-0.193, 13.522, 27.006], [1.458, 10.881, 27.006], [3.109, 8.24, 27.006], [-3.164, 13.522, 27.006], [2.449, 18.805, 27.006], [4.1, 16.164, 27.006], [5.75, 13.522, 27.006]]}, "structure_relaxed_by_DFT": {"cell_angstrom": [[3.962, 7.924, 0.0], [-7.924, 7.924, 0.0], [0.0, 0.0, 32.505]], "elements": ["K", "K", "K", "K", "K", "K", "F", "F", "F", "F", "F", "F", "Mg", "Mg", "Mg", "Mg", "Mg", "Mg", "F", "F", "F", "F", "F", "F", "F", "F", "F", "F", "F", "F", "K", "K", "K", "K", "K", "K", "F", "F", "F", "F", "F", "F", "Mg", "Mg", "Mg", "Mg", "Mg", "Mg", "F", "F", "F", "F", "F", "F", "F", "F", "F", "F", "F", "F", "K", "K", "K", "K", "K", "K", "F", "F", "F", "F", "F", "F", "Mg", "Mg", "Mg", "Mg", "Mg", "Mg", "F", "F", "F", "F", "F", "F", "F", "F", "F", "F", "F", "F", "Cd", "Cd", "Cd", "Cd", "Cd", "Cd", "Cd", "Cd", "Cd", "Cd", "Cd", "Cd", "Cd", "Cd", "Cd", "Cd", "Cd", "Cd", "Cd", "Cd", "Cd", "Cd", "Cd", "Cd", "Cd", "Cd", "Cd", "Cd", "Cd", "Cd", "Cd", "Cd", "Cd", "Cd", "Cd", "Cd", "Cd", "Cd", "Cd", "Cd", "Cd", "Cd", "Cd", "Cd", "Cd", "Cd", "Cd", "Cd"], "positions_angstrom": [[-3.962, 3.962, 5.567], [-3.962, 7.924, 5.567], [-3.962, 11.886, 5.567], [-7.924, 7.924, 5.567], [0.0, 3.962, 5.567], [0.0, 7.924, 5.567], [-1.981, 5.943, 5.5], [-1.981, 9.905, 5.5], [-1.981, 13.868, 5.5], [-5.943, 9.905, 5.5], [1.981, 5.943, 5.5], [1.981, 9.905, 5.5], [-1.981, 5.943, 7.466], [-1.981, 9.906, 7.466], [-5.943, 5.943, 7.466], [-5.943, 9.906, 7.466], [1.981, 5.943, 7.466], [-1.981, 1.981, 7.466], [-3.962, 5.943, 7.494], [-3.962, 9.905, 7.494], [-3.962, 13.867, 7.494], [0.0, 1.981, 7.494], [0.0, 5.943, 7.494], [0.0, 9.905, 7.494], [-1.981, 3.962, 7.494], [-1.981, 7.924, 7.494], [-1.981, 11.886, 7.494], [-5.943, 7.924, 7.494], [1.981, 3.962, 7.494], [1.981, 7.924, 7.494], [-3.962, 3.962, 9.465], [-3.962, 7.924, 9.465], [-3.962, 11.886, 9.465], [0.0, 0.0, 9.465], [0.0, 3.962, 9.465], [0.0, 7.924, 9.465], [-1.981, 5.943, 9.465], [-1.981, 9.905, 9.465], [-5.943, 5.943, 9.465], [-5.943, 9.905, 9.465], [1.981, 5.943, 9.465], [-1.981, 1.981, 9.465], [-1.98, 5.943, 11.436], [-1.978, 9.904, 11.44], [-5.943, 5.943, 11.436], [-5.943, 9.904, 11.439], [1.982, 5.942, 11.436], [-1.983, 1.979, 11.44], [-3.962, 5.942, 11.456], [-3.959, 9.905, 11.464], [-3.962, 13.866, 11.454], [-0.002, 1.98, 11.463], [0.0, 5.942, 11.455], [0.0, 9.905, 11.454], [-1.981, 3.96, 11.461], [-1.98, 7.924, 11.457], [-1.98, 11.885, 11.459], [-5.943, 7.924, 11.455], [1.981, 3.96, 11.457], [1.981, 7.924, 11.456], [-3.962, 3.965, 13.462], [-3.96, 7.926, 13.46], [-3.96, 11.881, 13.462], [-0.001, 0.0, 13.461], [-0.001, 3.955, 13.46], [0.001, 7.918, 13.462], [-1.978, 5.947, 13.418], [-1.958, 9.901, 13.431], [-5.946, 5.944, 13.417], [-5.943, 9.901, 13.424], [1.982, 5.944, 13.418], [-2.002, 1.972, 13.43], [-1.981, 5.938, 15.356], [-1.984, 9.906, 15.373], [-5.944, 5.942, 15.355], [-5.943, 9.902, 15.368], [1.982, 5.935, 15.355], [-1.976, 1.979, 15.372], [-3.962, 5.968, 15.431], [-3.957, 9.893, 15.439], [-3.964, 13.863, 15.442], [-0.004, 1.981, 15.441], [0.002, 5.912, 15.441], [0.001, 9.909, 15.524], [-1.998, 3.962, 15.433], [-1.953, 7.918, 15.457], [-1.972, 11.891, 15.443], [-5.954, 7.921, 15.448], [1.989, 3.958, 15.44], [1.966, 7.915, 15.458], [1.005, 17.923, 18.617], [2.665, 15.31, 18.405], [4.334, 12.661, 18.337], [-1.945, 17.942, 18.73], [-0.303, 15.283, 18.331], [1.364, 12.645, 18.513], [3.023, 10.026, 18.581], [-3.258, 15.309, 18.404], [-1.617, 12.624, 18.533], [0.032, 10.021, 18.341], [5.647, 15.327, 18.457], [-0.623, 20.573, 18.414], [-0.564, 18.821, 21.31], [1.09, 16.152, 21.239], [2.739, 13.534, 21.241], [4.371, 10.906, 21.284], [-1.879, 16.144, 21.29], [-0.239, 13.53, 21.227], [1.404, 10.889, 21.263], [3.068, 8.238, 21.248], [-3.22, 13.531, 21.222], [2.413, 18.806, 21.293], [4.056, 16.173, 21.192], [5.699, 13.532, 21.235], [1.009, 17.935, 23.968], [2.66, 15.294, 23.968], [4.311, 12.652, 23.968], [-1.962, 17.935, 23.968], [-0.312, 15.294, 23.968], [1.339, 12.652, 23.968], [2.99, 10.011, 23.968], [-3.283, 15.294, 23.968], [-1.632, 12.652, 23.968], [0.018, 10.011, 23.968], [5.632, 15.294, 23.968], [-0.642, 20.576, 23.968], [-0.532, 18.815, 26.753], [1.119, 16.174, 26.753], [2.77, 13.532, 26.753], [4.421, 10.891, 26.753], [-1.852, 16.174, 26.753], [-0.202, 13.532, 26.753], [1.449, 10.891, 26.753], [3.1, 8.25, 26.753], [-3.173, 13.532, 26.753], [2.44, 18.815, 26.753], [4.091, 16.174, 26.753], [5.742, 13.532, 26.753]]}, "run_times": ["search of a film's placings with PET-MAD (138 atoms): 105 s on 16 vCPUs (AMD EPYC).", "r²SCAN+rVV10 relaxation of a slab, 5 runs (48 to 138 atoms): 77 to 759 s each on 16 vCPUs (AMD EPYC, Intel Xeon).", "r²SCAN+rVV10 relaxation of a joined cell (138 atoms): 727 s on 16 vCPUs (Intel Xeon).", "r²SCAN+rVV10 relaxation of a bare slab, 2 runs (90 atoms): 114 to 173 s each on 16 vCPUs (AMD EPYC, Intel Xeon).", "r²SCAN+rVV10 relaxation of a bare film in the DFT code, 2 runs (48 atoms): 81 to 152 s each on 16 vCPUs (AMD EPYC).", "r²SCAN+rVV10 single point of a crystal (5 atoms): 4 s on 16 vCPUs (AMD EPYC).", "HSE06 single point of a crystal (5 atoms): 10 s on 16 vCPUs (AMD EPYC).", "r²SCAN+rVV10 single point of a joined cell (138 atoms): 172 s on 16 vCPUs (Intel Xeon)."]}